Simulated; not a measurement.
{"formula": "Zr7Co2Au2", "space_group": "Imm2", "property": "Mössbauer parameters", "of": {"nucleus": "197Au"}, "method": {"name": "r²SCAN", "program": "dft", "known_error": "Those of linear gold(I) were 11 to 38% too small, and those of square-planar gold(III) up to 1.9 mm/s off, most of all where the measured one is near zero."}, "notes": ["Spin–orbit coupling is left out, which can move the gradients at and beside Au. In our tests it moved some heavy elements' by next to nothing, and Bi's in Bi₂Se₃ by over half.", "The line was fitted to shifts from −1.47 to +2.45 mm/s, so one outside that range may be further off.", "The remaining notes are on the crystal's structure and ground state.", "r²SCAN puts the magnetic metals Cr, Fe and Co too low in energy beside many of their compounds, so one that has been made can seem unstable, most of all where that element is among its competing phases."], "values": {"sites": {"Au1": {"isomer_shift_mm_per_s": null, "quadrupole_splitting_mm_per_s": 2.66, "Vzz_1e21_V_per_m2": 25.0, "asymmetry": 0.16, "Vzz_axis": "along a"}, "Au2": {"isomer_shift_mm_per_s": null, "quadrupole_splitting_mm_per_s": 3.15, "Vzz_1e21_V_per_m2": 27.2, "asymmetry": 0.75, "Vzz_axis": "along a"}}}, "structure": {"cell": {"a": 3.335, "b": 14.351, "c": 9.238}, "sites": [["Zr", "2a", 0, 0, 0], ["Zr", "4d", 0, 0.1285, 0.4224], ["Zr", "4d", 0, 0.3149, 0.6285], ["Zr", "4d", 0, 0.3564, 0.2756], ["Co", "4d", 0, 0.2352, 0.9387], ["Au", "2a", 0, 0, 0.6614], ["Au", "2b", 0, 0.5, 0.7601]], "relaxed_in": "r²SCAN", "starting_structure": "a calculated one from the Alexandria database"}, "ground_state": {"method": "r²SCAN", "program": "dft", "energy_above_hull_meV_per_atom": 83, "magnetic_order": "none"}, "notes_on_the_results": {"notes": ["The parameters are for atoms at rest. Velocities are for the γ ray of 77.3 keV. The splitting has the sign of eQVzz, for the ground level's tabulated quadrupole moment Q of +547 mb (Stone, IAEA, INDC(NDS)-0833, 2021). A site's number counts its element's sites in the structure's order.", "At Au1 the isomer shift comes out as +7.26 mm/s.", "At Au2 the isomer shift comes out as +7.05 mm/s.", "By Löwdin's projections in the DFT code, Au1's d orbitals hold 9.52 electrons, and dxy + dx²−y² − (dxz + dyz)/2 − dz² is −0.06, with z along the axis of Vzz; Au2's d orbitals hold 9.51 electrons, and dxy + dx²−y² − (dxz + dyz)/2 − dz² is −0.04, with z along the axis of Vzz. These counts move charge from anions to cations, so they compare only between sites with like neighbours, and to about 0.03 electron. A positive imbalance makes Vzz more positive, but uneven p orbitals, which aren't counted, often outweigh it.", "The isomer shift is against a source in Pt, from the density at the nucleus by a straight line that is fitted to the measured shifts of 12 sites. It misses those by nearly a fifth of their range, so the shift isn't given as a value."]}, "run_times": {"this_property": ["r²SCAN single point with electric field gradients (11 atoms, 900 k-points): 3.8 min on 4 vCPUs (Intel Xeon).", "r²SCAN single point with electric field gradients on a coarser k-mesh as a check (11 atoms, 432 k-points): 41 s on 4 vCPUs (Intel Xeon).", "r²SCAN single point (11 atoms, 432 k-points): 77 s on 4 vCPUs (AMD EPYC).", "Together these used 23 vCPU-minutes."]}}